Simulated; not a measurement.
{"formula": "BaAg2Te2Se6", "space_group": "P-1", "property": "relaxed structure and formation energy", "method": {"name": "r²SCAN+rVV10", "program": "dft"}, "notes": ["The values with spin–orbit coupling rest on a further run, with no atom moved. All the others leave it out.", "The hull is built from a list of measured and predicted phases of these elements, in the same method. Most of those were relaxed by a learned potential and then loosely by DFT, which in a few left the potential's cell as it was.", "In our tests the cohesive energies of 22 transition metals missed by 0.4 eV per atom on average, and a compound carries its elements' errors in proportion.", "A label such as Se1 counts that element's sites, in the structure's order.", "The formation energy is relative to fcc Ag, bcc Ba, trigonal Te and trigonal Se.", "Our list of phases has no other structure of this formula, so none was compared.", "r²SCAN+rVV10 puts Cu's and Ag's filled d levels too high, so such a compound's gap is typically 0.6 to 1.1 eV too narrow, and can close."], "caution": "Some of these results are doubtful; see the notes after them.", "structure": {"cell": {"a": 6.883, "b": 7.125, "c": 7.34, "alpha": 63.59, "beta": 79.54, "gamma": 68.34}, "sites": [["Ag", "2i", 0.4915, 0.867, 0.3003], ["Ba", "1a", 0, 0, 0], ["Te", "2i", 0.0334, 0.656, 0.6627], ["Se", "2i", 0.2503, 0.5563, 0.3737], ["Se", "2i", 0.2654, 0.921, 0.6145], ["Se", "2i", 0.2863, 0.2921, 0.9619]], "relaxed_in": "r²SCAN+rVV10", "before_relaxation": {"source": "a calculated one from the Alexandria database", "space_group": "P-1", "cell": {"a": 7.079, "b": 7.227, "c": 7.434, "alpha": 63.39, "beta": 77.99, "gamma": 68.42}, "sites": [["Ag", "2i", 0.4973, 0.8595, 0.3022], ["Ba", "1a", 0, 0, 0], ["Te", "2i", 0.0255, 0.6574, 0.6617], ["Se", "2i", 0.2457, 0.5576, 0.3687], ["Se", "2i", 0.2588, 0.928, 0.6035], ["Se", "2i", 0.2749, 0.2974, 0.9575]]}}, "values": {"formation_energy_eV_per_atom": -0.44, "energy_above_hull_meV_per_atom": 73, "cohesive_energy_eV_per_atom": 3.15, "band_gap_eV": 0.69, "gap_is_direct": false, "least_direct_gap_eV": 0.97, "density_g_per_cm3": 6.0, "volume_Å3_per_atom": 27.23, "magnetic_order": "none", "formation_energy_with_spin_orbit_eV_per_atom": -0.435, "band_gap_with_spin_orbit_eV": 0.66, "least_direct_gap_with_spin_orbit_eV": 0.94, "dimensions_of_bonding": 3, "is_polar": false, "nearest_neighbours_Å": {"Te–Se": 2.58, "Ag–Se": 2.63, "Ba–Se": 3.23}, "neighbours": {"Ag": "6 Se at 2.63 to 3.05 Å [AgSe₆ octahedron, uneven bonds, angles 79 to 107°]", "Ba": "6 Se (2 at 3.23, 2 at 3.24 and 2 at 3.26 Å) [BaSe₆ octahedron, angles 79 to 101°]", "Te": "5 Se at 2.58 to 2.99 Å [TeSe₅ square pyramid]", "Se1": "2 Te at 2.58 and 2.98 Å, 2 Ag at 3.02 and 3.05 Å and 1 Ba at 3.24 Å", "Se2": "2 Ag at 2.63 and 2.92 Å, 2 Te at 2.77 and 2.99 Å and 1 Ba at 3.23 Å", "Se3": "2 Ag at 2.63 and 2.96 Å, 1 Te at 2.75 Å and 1 Ba at 3.26 Å"}, "shortest_distances_of_other_pairs_Å": {"Ag–Ag": 3.95, "Ag–Ba": 3.96}, "lowest_mixture_of_other_formulas": [{"formula": "BaTeSe3", "space_group": "Pnma", "share_of_atoms": 0.455, "formation_energy_eV_per_atom": -1.033, "structure_is_by_analogy": true}, {"formula": "AgSe2", "space_group": "Pa-3", "share_of_atoms": 0.273, "formation_energy_eV_per_atom": -0.088, "structure_is_by_analogy": true}, {"formula": "Ag2Se", "space_group": "P2_12_12_1", "share_of_atoms": 0.136, "formation_energy_eV_per_atom": -0.125, "structure_is_from": "the Materials Project"}, {"formula": "Te2Se", "space_group": "C2", "share_of_atoms": 0.136, "formation_energy_eV_per_atom": -0.019, "structure_is_from": "our own calculations"}], "energy_above_that_mixture_meV_per_atom": 73}, "notes_on_the_results": {"notes": ["DFT reaches this structure both by itself and after a learned potential has taken the relaxation's first steps. No distortion of lower symmetry was looked for, except any that an order of spins or orbitals brings, so the crystal may be unstable against one.", "With a gap as narrow as this crystal's, r²SCAN+rVV10 can put the wrong valley lowest, as it does in Ge.", "Through its 6 Se, Ag shares edges with 3 Ag, 2 Ba and 3 Te, and corners with 2 Ba and 4 Te. Through its 6 Se, Ba shares edges with 4 Ag and 4 Te, and corners with 4 Ag and 2 Te. Through its 5 Se, Te shares edges with 3 Ag, 2 Ba and 2 Te, and corners with 4 Ag and 1 Ba.", "No moments survive from a start with parallel spins.", "The band gap is indirect, from a point near k = (−0.11, 0.27, 0.2) to the zone-boundary point k = (0.5, 0, 0.5). The least direct gap lies at the zone-boundary point k = (0.5, 0, 0.5). Here k is in the reciprocal axes of the conventional cell."], "on_the_method": {"known_error": "On compounds with a large volume per atom in our tests, it missed measured formation enthalpies by 0.06 eV per atom and volumes by 1.7% on average. Its competing phases and elements may have used any of our builds. Put on one zero, their energies agreed within 0.13 meV per atom in nine of ten, but about one magnetic run in fifty ended in another state."}}, "run_times": {"relaxation_and_ground_state": ["The learned potential PET-MAD, first guess at the structure, which DFT may not use (11 atoms): 14 s on 4 vCPUs (AMD EPYC).", "r²SCAN+rVV10 single point, 5 runs (11 atoms): from 8 s (36 k-points, spin-polarised) to 18 s (192 k-points) on 16 vCPUs (AMD EPYC), summing to 64 s.", "r²SCAN+rVV10 single point (11 atoms, 48 k-points): 17 s on 4 vCPUs (AMD EPYC).", "r²SCAN+rVV10 relaxation, 3 runs (11 atoms): from 14 s (36 k-points, 6 steps) to 18 s (36 k-points, 8 steps) on 16 vCPUs (AMD EPYC), summing to 49 s.", "r²SCAN+rVV10 single point with band energies, 3 runs (11 atoms, 80 k-points): from 14 s (bands at 45 k-points) to 23 s (bands at 247 k-points) on 16 vCPUs (AMD EPYC), summing to 55 s.", "r²SCAN+rVV10+SOC single point with band energies (11 atoms, 48 k-points, bands at 15 k-points): 20 s on 16 vCPUs (AMD EPYC).", "Together these used 52 vCPU-minutes."]}}